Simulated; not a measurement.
{"formula": "MgTi4S8", "space_group": "C2/m", "property": "electric field gradients and quadrupole couplings", "method": {"name": "r²SCAN", "program": "dft", "known_error": "In our tests on 74 crystals, 83 quadrupole couplings of various elements lay typically 10% from the measured ones, and within 25% four times in five, though small ones can be far off."}, "notes": ["The gradients are for atoms at rest. Vzz is the tensor's principal value of largest size. A coupling is the size of eQVzz/h, for the isotope's tabulated quadrupole moment Q (Stone, IAEA, INDC(NDS)-0833, 2021). A site's number counts its element's sites in the structure's order."], "caution": "Some of these results are doubtful; see the notes after them.", "structure": {"cell": {"a": 11.857, "b": 6.86, "c": 8.494, "beta": 133.52}, "sites": [["Mg", "2a", 0, 0, 0], ["Ti", "4h", 0, 0.2591, 0.5], ["Ti", "4i", 0.2607, 0, 0.515], ["S", "4i", 0.0261, 0, 0.7237], ["S", "4i", 0.4647, 0, 0.2629], ["S", "8j", 0.2173, 0.247, 0.2649]], "relaxed_in": "r²SCAN", "starting_structure": "a calculated one from the Alexandria database"}, "values": {"sites": {"Mg": {"Vzz_1e21_V_per_m2": -0.69, "asymmetry": 0.12, "isotope": "25Mg", "quadrupole_coupling_size_MHz": 3.33, "highest_NQR_line_MHz": 0.997}, "Ti1": {"Vzz_1e21_V_per_m2": -2.27, "asymmetry": 0.33, "Vzz_axis": "at 48° to its shortest bond (to S)", "isotope": "49Ti", "quadrupole_coupling_size_MHz": 13.6, "highest_NQR_line_MHz": 2.87}, "Ti2": {"Vzz_1e21_V_per_m2": -2.35, "asymmetry": 0.2, "Vzz_axis": "at 42° to its shortest bond (to S)", "isotope": "49Ti", "quadrupole_coupling_size_MHz": 14.0, "highest_NQR_line_MHz": 3.0}, "S1": {"Vzz_1e21_V_per_m2": 1.34, "asymmetry": 0.21, "isotope": "33S", "quadrupole_coupling_size_MHz": 2.24, "highest_NQR_line_MHz": 1.13}, "S2": {"Vzz_1e21_V_per_m2": -1.33, "asymmetry": 0.16, "isotope": "33S", "quadrupole_coupling_size_MHz": 2.24, "highest_NQR_line_MHz": 1.12}, "S3": {"Vzz_1e21_V_per_m2": 1.28, "asymmetry": 0.59, "isotope": "33S", "quadrupole_coupling_size_MHz": 2.14, "highest_NQR_line_MHz": 1.13}}}, "ground_state": {"method": "r²SCAN", "program": "dft", "energy_above_hull_meV_per_atom": 2, "magnetic_order": "none"}, "notes_on_the_results": {"notes": ["At Mg, S1, S2 and S3, a coarser mesh of k-points may change the gradient by up to a quarter, or by 0.04 × 10²¹ V/m² where it is small.", "The remaining notes are on the crystal's structure and ground state.", "Learned potentials relaxed some other structures of this formula and put them higher, and DFT didn't calculate them, so one may still be lower."]}, "run_times": {"this_property": ["r²SCAN single point with electric field gradients, 2 runs (13 atoms): 10 s (360 k-points) and 19 s (768 k-points) on 16 vCPUs (AMD EPYC)."]}}